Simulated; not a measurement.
{"compound": "C8H24O12Si8", "formula": "C8H24O12Si8", "g_per_mol": 536.9, "smiles": "C[Si]12O[Si]3(C)O[Si]4(C)O[Si](C)(O1)O[Si]1(C)O[Si](C)(O2)O[Si](C)(O3)O[Si](C)(O4)O1", "crystal": "The start is a measured structure (at 293 K, Jalarvo et al., 2014, doi:10.1021/jp412228r; COD 1513806). As it's used here, it's in R-3 and is made of molecules, with 1 C8H24O12Si8 in a primitive cell.", "method": "Plane-wave PAW DFT in VASP 6.6.1, at 520 eV, without spin–orbit coupling. rev-vdW-DF2 relaxed the crystal, with its cell and in its starting symmetry unless a mode at Γ proved clearly unstable, and the free molecule. r²SCAN-D4, r²SCAN+rVV10 and, in all but the dearest crystals, PBE0-D4 are single points on those structures. The compound is taken to stay this crystal and to evaporate whole: melting, other crystal forms, the loss of a ligand and decomposition weren't calculated, so a value doesn't show that it can be sublimed. Each molecule is in a cube that keeps it over 9 Å from its images, with a dipole correction. The crystal's k-mesh is 2×2×2 for its energies, in a primitive cell of 8.3×8.3×8.3 Å. PBE0's exact exchange is cut off at 7 Å in both phases. No larger or smaller molecule was tried in the vapour. Every method shares rev-vdW-DF2's harmonic vibrations. The crystal has no thermal expansion or disorder, which overstates the entropy of sublimation and the pressure. The gas is ideal, with one conformer and any mirror image. Above its melting point the real pressure is the liquid's, which is lower. The vibrations come from finite differences, of 0.015 Å in the gas and 0.015 Å in the crystal, in a cell of 104 atoms at one k-point, with Phonopy and no dipole–dipole correction. Imaginary modes count as real, and none as under 8 cm⁻¹. By our own approximation, each group that can turn has a weak further spring, so that its entropy tends to a free rotor's and doesn't grow without limit.", "known_errors": ["In a check against measurements, rev-vdW-DF2 met our marks for enthalpies and temperatures, but missed our mark for changes between like compounds. They're mostly halides, carbonyls, cyclopentadienyls and β-diketonates, with no amide or alkoxide. Some vibrations, single points and gases' shapes were redone after its first scores.", "On 69 measured crystals the enthalpy's mean error was 13% in rev-vdW-DF2, 13% in r²SCAN-D4, 19% in r²SCAN+rVV10 and 11% in PBE0-D4, with biases of +8%, +3%, +17% and +3%. Part of that is the measurements', as two of one compound differ by 13% on average, in the 39 that have several. In rev-vdW-DF2 the change between 92 like pairs was off by 14 kJ/mol (81% of its mean size), with the right sign in 40 of the 53 changes of 10 kJ/mol or more.", "On 29, the kelvins at which a measured pressure is reached were off by 8%, 12%, 8% and 12%, in that order of methods, and the pressures by a mean 1.0, 1.6, 1.0 and 1.7 powers of ten. For the 16 metal-organics, hypothetical packings included, log10 of the calculated pressure over the measured one averaged +1.2, +1.9, +0.1 and +2.4, and 9 M(acac)3's entropies of sublimation were 12 to 20% too high, which r²SCAN+rVV10's high enthalpies offset.", "Hypothetical packings were off by 24% in 25 enthalpies and 15% in 6 temperatures, in rev-vdW-DF2. The worst temperature, ZrBr4's, was off by -44%.", "A second DFT program, our DFT code, repeated 44 early crystals' static energies on the same structures. It differed by a mean 1.5% in r²SCAN+rVV10, but was always lower in rev-vdW-DF2: by 4 to 7% for compounds with carbon, and by up to 18% for halides.", "In small crystals, 680 eV (six tested) or finer grids (five) moved the static energies by 0.6% at most. Another 3 Å on the least vacuum and the mesh's least repeat (eleven) moved them by up to 0.3%, or 2% in SbI3. A larger cell for the vibrations moved six crystals' entropies by up to 1.6%, and their lowest optical modes by up to 7%, but in 39 whose first cell had forces of over 0.04 eV/Å it moved the entropy by up to 6%, and in 17 of those a low mode by 10 to 58%. ", "For a random 30 early molecules of over 35 atoms, a longer search of the gas's shapes, from another seed, gained at most 0.6 kJ/mol (0.3% of the static energy). "], "spin": {"net_unpaired_electrons": "0", "about": "No other spin of the crystal's own molecule was calculated."}, "sublimation": [{"change": "C8H24O12Si8, crystal → C8H24O12Si8, gas", "static_energy_kJ_per_mol": {"rev-vdW-DF2": 150.7, "r²SCAN-D4": 147.4, "r²SCAN+rVV10": 154.6, "PBE0-D4": 157.3, "range": "9.9 kJ/mol, 6% of their mean size"}, "enthalpy_at_298_K_kJ_per_mol": {"rev-vdW-DF2": 148.0, "r²SCAN-D4": 144.7, "r²SCAN+rVV10": 151.9, "PBE0-D4": 154.6, "range": "9.9 kJ/mol, 7% of their mean size"}, "entropy_at_298_K_and_1_bar_J_per_mol_K": 209, "zero_point_change_kJ_per_mol": -1.2}], "vapour_pressure_over_the_crystal": {"°C": [25, 250, 300, 350], "log10_Pa": {"r²SCAN-D4": [-9.4, 1.4, 2.6, 3.6], "r²SCAN+rVV10": [-10.7, 0.6, 1.9, 3.0], "PBE0-D4": [-11.2, 0.4, 1.7, 2.8]}, "K_at_which_it_is_133_Pa_(1_Torr)": {"rev-vdW-DF2": 567, "r²SCAN-D4": 554, "r²SCAN+rVV10": 582, "PBE0-D4": 593, "range": "39 K, 7% of their mean size"}}, "parts_of_the_first_static_energy_kJ_per_mol": {"parting_the_rigid_molecules_in_rev-vdW-DF2": 152.4, "their_relaxing_in_the_gas_in_rev-vdW-DF2": -1.7, "the_D4_term_of_r²SCAN-D4": 103.2, "the_D4_term_of_PBE0-D4": 176.2}, "in_rev-vdW-DF2": {"mean_bonds_Å": {"measured": {"Si–O": 1.628, "Si–C": 1.792}, "relaxed_crystal": {"Si–O": 1.641, "Si–C": 1.843}, "gas": {"Si–O": 1.639, "Si–C": 1.846}}, "crystal": {"density_g_per_cm3": 1.571, "short_contacts_between_molecules_Å": {"Si···H": 3.09, "Si···C": 3.87, "O···H": 2.67}, "lowest_optical_modes_at_Γ_cm-1": "35 35 38 45 52 52 60 62 62 115 115 141", "space_group": "R-3", "hall_symbol": "-R 3", "cell_Å_and_degrees": [12.345, 12.345, 12.904, 90.0, 90.0, 120.0], "fractional_sites": "Si 0.0000 0.0000 0.2117; Si 0.6824 0.5497 0.4039; O 0.0171 0.1329 0.1691; O 0.2184 0.8009 0.6728; C 0.0000 0.0000 0.3548; C 0.6942 0.6969 0.4490; H 0.0907 0.0738 0.3848; H 0.7770 0.7492 0.4988; H 0.6107 0.6782 0.4935; H 0.7030 0.7564 0.3821"}, "gas": {"C8H24O12Si8": {"search": "The learned potential OrbMol-v2 relaxed 16 shaken starts, with any groups turned, and no other isomer tried. DFT relaxed the shape that it has in the crystal's start, and the potential's lowest. They ended within 0.3 kJ/mol.", "dipole_D": 0.0, "symmetry_within_0.3_Å": {"symmetry_number": 24}, "lowest_modes_cm-1": "28i 40 40 40 51 51 90 90 140 140 140 143", "structure_Å": "Si 1.860 -1.422 -1.412; Si 1.509 -1.490 1.725; Si -1.268 -1.657 -1.767; Si 1.619 1.725 -1.370; Si -1.619 -1.725 1.370; Si 1.268 1.657 1.767; Si -1.509 1.490 -1.725; Si -1.860 1.422 1.412; O 2.018 -1.745 0.188; O 0.355 -1.845 -1.904; O 2.084 0.182 -1.666; O -0.066 -1.926 1.854; O -1.729 -2.026 -0.237; O 1.664 0.100 2.092; O -1.664 -0.100 -2.092; O 1.729 2.026 0.237; O 0.066 1.926 -1.854; O -2.084 -0.182 1.666; O -0.355 1.845 1.904; O -2.018 1.745 -0.188; C 3.116 -2.383 -2.365; C 2.528 -2.497 2.890; C -2.124 -2.776 -2.960; C 2.712 2.891 -2.295; C -2.712 -2.891 2.295; C 2.124 2.776 2.960; C -2.528 2.497 -2.890; C -3.116 2.383 2.365; H 4.135 -2.113 -2.048; H 2.982 -3.463 -2.206; H 3.026 -2.179 -3.442; H 3.590 -2.218 2.819; H 2.438 -3.569 2.660; H 2.202 -2.339 3.929; H -1.871 -3.828 -2.757; H -1.827 -2.544 -3.993; H -3.216 -2.665 -2.883; H 2.652 2.704 -3.378; H 3.761 2.771 -1.984; H 2.416 3.933 -2.109; H -2.652 -2.704 3.378; H -3.761 -2.771 1.984; H -2.416 -3.933 2.109; H 1.871 3.828 2.757; H 1.827 2.544 3.993; H 3.216 2.665 2.883; H -3.590 2.218 -2.819; H -2.438 3.569 -2.660; H -2.202 2.339 -3.929; H -4.135 2.113 2.048; H -2.982 3.463 2.206; H -3.026 2.179 3.442"}}}, "run_times": ["r²SCAN single point on a molecule, to choose its spin, in VASP (52 atoms): 63 s on 16 vCPUs (AMD EPYC).", "rev-vdW-DF2 relaxation of a crystal and its cell in VASP (52 atoms): 172 s on 16 vCPUs (AMD EPYC).", "rev-vdW-DF2 force constants of a crystal by finite differences in VASP (104 atoms): 1,327 s on 16 vCPUs (AMD EPYC).", "phonons and free energies from the force constants, in Phonopy (52 atoms): 4 s on 4 vCPUs (AMD EPYC).", "single points on a crystal, up to r²SCAN+rVV10, in VASP (52 atoms): 127 s on 16 vCPUs (Intel Xeon).", "single points on a crystal, up to PBE0, in VASP (52 atoms): 612 s on 16 vCPUs (AMD EPYC).", "rev-vdW-DF2 single point on a molecule in its crystal's shape, in VASP (52 atoms): 244 s on 16 vCPUs (Intel Xeon).", "a search of a molecule's shapes, with the learned potential OrbMol-v2 (52 atoms): 54 s on 8 vCPUs (AMD EPYC).", "rev-vdW-DF2 relaxation of a molecule in VASP, 2 runs (52 atoms): 471 to 1,181 s each on 16 vCPUs (AMD EPYC, Intel Xeon).", "rev-vdW-DF2 force constants of a molecule by finite differences in VASP (52 atoms): 1,342 s on 16 vCPUs (AMD EPYC).", "single points on a molecule, up to r²SCAN+rVV10, in VASP (52 atoms): 613 s on 16 vCPUs (Intel Xeon).", "single points on a molecule, up to PBE0, in VASP (52 atoms): 304 s on 16 vCPUs (AMD EPYC)."]}